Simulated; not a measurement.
{"formula": "Mg3Te2Se", "space_group": "Cc", "property": "point defect", "of": {"defect": "Eu on Mg's site", "site": ["Mg", "4a", 0, 0.0735, 0]}, "method": {"name": "HSE06 supercell at one k-point, with the atoms held where r²SCAN+rVV10 left them after a search in PBEsol, and corrected for its size", "program": "VASP 6.6.1, with our DFT code for the band gap and the permittivities, and pydefect 0.10.1 for the correction", "known_error": "Levels of a 4f shell weren't checked against measurement, but in r²SCAN Eu's lay 1.1 and 2.9 eV nearer the valence band, in two crystals, than an empirical model of spectra puts them."}, "notes": ["Each charge's spin was set by Hund's rule.", "The remaining notes are on the crystal's structure and ground state.", "The gap in r²SCAN+rVV10 is typically 20 to 30% too narrow, by our tests.", "With spin–orbit coupling a gap in r²SCAN+rVV10 is usually too narrow, so it needn't be nearer the real one than the gap without."], "caution": "Some of these results are doubtful; see the notes after them.", "values": {"stable_charges": null, "transition_levels": null}, "structure": {"cell": {"a": 7.672, "b": 13.301, "c": 7.658, "beta": 109.33}, "sites": [["Mg", "4a", 0, 0.0735, 0], ["Mg", "4a", 0.0055, 0.239, 0.5225], ["Mg", "4a", 0.0302, 0.416, 0.023], ["Te", "4a", 0.3851, 0.0843, 0.1393], ["Te", "4a", 0.3874, 0.254, 0.6392], ["Se", "4a", 0.3868, 0.4202, 0.1406]], "relaxed_in": "r²SCAN+rVV10", "starting_structure": "a calculated one from the Alexandria database"}, "ground_state": {"method": "r²SCAN+rVV10", "program": "our DFT code", "energy_above_hull_meV_per_atom": 18, "magnetic_order": "none"}, "notes_on_the_results": {"notes": ["Charges from +1 to −1 were calculated, in a supercell of 48 atoms whose images lie 11.7 Å apart. There, at one mean-value k-point, away from Γ, VASP relaxed twelve defect structures with PBEsol, and then, with r²SCAN+rVV10, the best at each charge that the defect held. A relaxation stops, often at its first step in the second functional, once it is predicted to gain under 4 meV more in the first or 8 meV in the second, and that gain is counted. One that runs out of steps may have up to 50 meV left. The size correction (after Kumagai and Oba) uses a static permittivity of 7.1. Of three sites it is on the one that is lowest at a charge of +1, by 0.10 and 0.12 eV in PBEsol. Its other charges were started only there, and on another site its levels may differ.", "VASP then ran HSE06 on three of the defect's structures and on the perfect cell, with the atoms held. Those are the states that were stable in r²SCAN or might become so, with any other spin that lay lowest in PBEsol but that neither of the two could hold, and the hybrid hasn't tested any other charge. The valence-band top is the perfect cell's highest level, moved by r²SCAN's step from its k-point to the true top, and the gap of 3.2 eV is HSE06's by our DFT code. These values leave out spin–orbit coupling, which narrows the ground state's gap by 0.19 eV.", "Its levels in HSE06 aren't settled, since not every run finished soundly.", "Counting from the valence-band top, the study from r²SCAN+rVV10's energies, in the same gap, has (+1/0) at 0.63 eV.", "These further numbers aren't settled. By HSE06's own states, at 0 and −1, the charge is 0 throughout the gap."]}, "run_times": {"this_property": ["Our DFT code, r²SCAN single point, 2 runs (12 atoms): 9 s (3×3×3 k-mesh) and 24 s (5×5×5 k-mesh) on 4 vCPUs (AMD EPYC).", "Our DFT code, r²SCAN single point with band energies (12 atoms, 3×3×3 k-mesh, bands at 72 k-points): 13 s on 16 vCPUs (AMD EPYC).", "Our DFT code, r²SCAN single point with band energies (12 atoms, 3×3×3 k-mesh, bands at 13 k-points): 17 s on 4 vCPUs (AMD EPYC).", "Our DFT code, HSE06 single point with band energies (12 atoms, 20 k-points, bands at 2 k-points): 1.7 min on 16 vCPUs (AMD EPYC).", "Our DFT code, r²SCAN single point with band energies (12 atoms, 4×4×4 k-mesh, bands at 4 k-points): 24 s on 4 vCPUs (AMD EPYC).", "Our DFT code, r²SCAN DFPT Γ-point phonons, permittivity and Born charges with their ground state (12 atoms, 3×3×3 k-mesh, further k-points of its own for the field's response): 80 s on 16 vCPUs (AMD EPYC).", "pydefect, finite-size charge corrections, 13 runs: 2 to 4 s each on 4 vCPUs (AMD EPYC), summing to 36 s.", "Its runs, timed or not, include those on the perfect crystal, and the semilocal search for the defect's structures."]}}